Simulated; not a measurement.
{"formula": "BaSr2SnN", "space_group": "P4/mmm", "property": "orbital make-up of the electronic states", "method": {"name": "r²SCAN+rVV10, with Löwdin's projections of the states", "program": "our DFT code", "known_error": "In our tests on 61 crystals, our DFT code and VASP agreed within 0.05 eV on a centre and 1 point on a share nine times in ten, but another choice of orbitals often changes a share by 10 to 60% of itself, and typically moves a centre by 0.1 eV, or by 0.3 for an early metal's d and 0.7 for a metal's p."}, "notes": ["Our DFT code projects the states on free atoms' orbitals, made orthogonal by Löwdin's method, and our own script averages over energy, so counts and shares are approximate.", "A shell's centre is the mean energy of the middle 80% of its filled states, over all its element's atoms, and its marks are the means around their 10% and 90% points. Its count includes its share of the bonds, so a formally empty shell has one too.", "What a shell has below the lowest energy that is counted, as in the 2s bands of N, O and F, is left out, so its count can be short.", "Energies are from the Fermi level, and states are counted down to −12 eV, or −17 for Ba 5p and Sn 5s. A shell may have gaps between its marks, so its centre is a mean and needn't be a level. Weight in a distant band can pull a mark far out, and the centre too.", "Densities of states are of both spins, and are converged to about 5%, except beside narrow peaks and in dips. Those at the Fermi level are averaged over about 0.1 eV, so beside a steep edge they take in its tail.", "The rest of the states lies in shells that aren't named, such as most elements' outer s, or in no orbital, as between the atoms. Most metals' empty p shells aren't projected on, so their neighbours' counts and shares take in part of that weight.", "The empty d shells of Ba and Sr are projected on for the shares, and not for the counts.", "The d shells of Ba and Sr are wide enough to take in part of the neighbours' states, so their weight at the Fermi level can be too high.", "These states are calculated without spin–orbit coupling, which would split Ba 5p and Sn 5p.", "The remaining notes are on the crystal's structure and ground state.", "r²SCAN+rVV10 can give a metal moments that are too large, or that the real one lacks, and can choose the wrong order."], "caution": "The crystal's structure or ground state is in some doubt; see the notes after the results.", "values": {"filled_shells": {"Ba 5p": {"electrons_per_atom": 5.9, "centre_eV": -12.86, "lower_mark_eV": -13.5, "upper_mark_eV": -11.6}, "Sn 5s": {"electrons_per_atom": 1.7, "centre_eV": -6.03, "lower_mark_eV": -6.3, "upper_mark_eV": -5.8}, "Sn 5p": {"electrons_per_atom": 4.0, "centre_eV": -0.53, "lower_mark_eV": -1.4, "upper_mark_eV": -0.1}, "N 2p": {"electrons_per_atom": 4.7, "centre_eV": -1.42, "lower_mark_eV": -2.3, "upper_mark_eV": -0.7}}, "states_at_the_fermi_level_per_eV_per_atom": 0.7, "mean_states_per_eV_per_atom_in_ranges_from_the_fermi_level": {"−1.5 to 0 eV": 1.04, "−0.3 to 0 eV": 1.25, "0 to 0.3 eV": 0.43, "0 to 1.5 eV": 0.15}, "shares_at_the_fermi_level_percent": {"Sn 5p": 55, "Sr 4d": 19, "Ba 5d": 13, "N 2p": 7, "the rest": 5}, "states_at_the_fermi_level_per_eV_per_atom_of_its_element": {"Ba 5d": 0.47, "Sr 4d": 0.33, "Sn 5s": 0.008, "Sn 5p": 1.95, "N 2p": 0.25}}, "structure": {"cell": {"a": 5.284, "c": 5.324}, "sites": [["Ba", "1a", 0, 0, 0], ["Sr", "2e", 0, 0.5, 0.5], ["Sn", "1c", 0.5, 0.5, 0], ["N", "1b", 0, 0, 0.5]], "relaxed_in": "r²SCAN+rVV10", "starting_structure": "a calculated one from the Alexandria database"}, "ground_state": {"method": "r²SCAN+rVV10", "program": "our DFT code", "energy_above_hull_meV_per_atom": 39, "magnetic_order": "ferromagnetic", "kind_of_order_is_decided_in_this_method": false}, "notes_on_the_results": {"notes": ["Within 1.5 eV of the Fermi level the density of states, per eV and atom and averaged over about 0.1 eV, is highest (1.40) at −0.20 eV. It stays above half of that from −1.18 to +0.03 eV. Within 1.5 eV of the Fermi level it is lowest (0.011) at +0.95 eV.", "The remaining notes are on the crystal's structure and ground state.", "The magnetic order is undecided, since the lowest states are too close to rank with confidence."]}, "run_times": {"this_property": ["Our DFT code, r²SCAN+rVV10 single point with density of states, 2 runs (5 atoms, 7×7×7 k-mesh, 13×13×13 k-mesh for the density of states, spin-polarised): 27 to 28 s each on 16 vCPUs (AMD EPYC).", "Of these, the runs added for the analysis of the shells (methods run: r²SCAN+rVV10) used 7.5 vCPU-minutes.", "Of these, the runs added for the analysis of the Fermi level (methods run: r²SCAN+rVV10) used 7.2 vCPU-minutes.", "A calculation may also rest on runs that weren't added for it."]}}